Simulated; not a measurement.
{"film": "amorphous In–Sn oxide (In:Sn = 9:1)", "defect": "one added H", "series": "Added H atoms in amorphous In–Sn oxide (In:Sn = 9:1), from site to site", "method": "Plane-wave PAW DFT in our DFT code, at the one k-point (¼, ¼, ¼) and at the film's own fixed lattice. r²SCAN found the structures, with the middle of a smooth cutoff at 330 eV in the searches and then at 540 eV. HSE06, DD-PBE0 and HISS are single points at those structures, at 510 eV. DD-PBE0 has 1/ε∞ = 0.242 of exact exchange, by the film's calculated ε∞, and HISS is a double range-separated hybrid. An even number of electrons was relaxed without spin, and then tested for a lower magnetic state in r²SCAN, but in the hybrids only at saddles with a narrow gap. \"HSE06, relaxed\" is no single point, but has each structure converged again in HSE06. At each charge DFT relaxed starting structures about the site, and for a full shell that stayed there a learned potential proposed more. The lowest form at the site was taken, which needn't be the lowest in the cell. Where hops were searched, it then settled, step by step, into any lower minimum that it reaches with its electrons kept, either over less than 0.2 eV or, if that minimum is no hop away, by a way no higher than its lowest hop. Values are for the settled form unless they say otherwise. H was searched throughout one sphere, of radius 3.5 Å about an O, so its forms lie at different places. At +1 it's a hydroxyl. At −1 it was searched as H⁻ on metal, and separately as a hydroxyl beside two electrons that metals trap within 4.2 Å of the H, and a level takes the lower of those in each method unless it says otherwise. That second search mostly began by drawing two metals together as the O between them made way, or by making room for a lone pair on any Sn, Sb or Ge. It had no learned potential, hops or settling, so how fast its form arises is unknown, and charge 0 wasn't started from it. A formation energy has the Fermi level at the conduction edge, counts O from ½O₂ and H from ½H₂ at rest, and has Kumagai and Oba's correction for a charge's images. A level (q/q′) is the Fermi level at which those charges tie. Levels are counted from the same method's conduction edge in the perfect cell, with its atoms at rest, so a negative one is in the gap and a positive one in the band. That edge is at Γ, from a 2×2×2 mesh. Electrons that spread over more than a quarter of the atoms are the band's, and give no value. Atoms' shares and charges, lengths and harmonic wavenumbers are r²SCAN's. A free energy adds the ideal gas and three modes for each atom that comes or goes, and no other change in the film's vibrations or edges. To see whether the glass itself had relaxed, each full shell's form was undone, with any missing O put back in the best of up to 25 holes. A form one hop away wasn't, and may include such a gain. It's the end of one of the lowest few hops, and others may end lower. A metal counts as bonded to O and to H within 2.65 and 2.45 Å for In and 2.6 and 2.35 Å for Sn. A bond to O is broken or made if it passes that by 0.15 Å on both sides. Coordinates are in Å from the O, the vacant site, the H or the middle of two H.", "film's_making": "The film is modelled by 6 cubic and periodic cells of 153 atoms, with no surface and no hydrogen of their own. They're fully oxidised (In at +3, Sn at +4), so no cation dopes them, and they have no carriers. A learned potential cooled each from a melt, at 30 K/ps from 1,900 to 700 K, at no pressure. Its cations began mixed at random, and cells so small can't show whether they would separate. 6 more of this film's cells were dropped for beginning to crystallise. r²SCAN relaxed the cells to zero pressure, though a cube keeps a shear stress, mostly of 1 to 2 GPa, and aged them: it put a vacancy (neutral, and +2) or a proton at each O, or a hydride beside each metal atom, relaxed, undid that and relaxed again, and kept forms that were over 0.04 eV lower with no O–O or metal–metal bond. A wider search can still find lower ones. A sputtered or ALD film isn't made so, and its structure may differ.", "known_errors": "A random sample of defects was repeated, across some tens of amorphous oxides of In or Sn with various other cations. At the same structures, 34 r²SCAN levels differed in VASP by 0.03 eV, and 70 formation energies by 0.05 (root mean squares; 2 and 4% of the gap). From each method's conduction edge, 136 levels lay on average 0.53 eV higher in r²SCAN than in the RPA with G₀W₀'s edge, and 0.38 higher in HSE06 (20 and 14% of G₀W₀'s gap). DD-PBE0's and HISS's differed from the RPA's by 2 and 4% of it (root mean squares), though their gaps are 19 and 23% wider. None of those was a one-electron level, or that of a hydroxyl's own search. At 16 sites in ten oxides with other cations than In, Ga and Zn, about 50% more starts were added to r²SCAN's search for a hydroxyl at −1. Fourteen kept their energy within 0.05 eV. One came out 0.09 eV higher, and one 0.74 lower, which lowers its level by about a third of r²SCAN's gap. The following tests are of the same methods in amorphous In–Ga–Zn oxides. At 34 sites r²SCAN's search was repeated with twice the effort and another seed. Of their 60 forms, 49 kept their energy within 0.05 eV. Seven came out lower, by up to 0.4 eV (about 30% of r²SCAN's gap), and four higher, by up to 0.75. Forms in five compositions were relaxed again in cells eight times as large, in r²SCAN at the lower cutoff and with no new search. Some bare vacancies then gave their electrons to the band, and fell by 0.4 to 1.5 eV (30% of r²SCAN's gap or more), so the small cell can hold forms that a film wouldn't. They were all three neutral ones whose filled level lay within 0.3 eV of the conduction edge, three of 13 from there to 0.7, and seven of nine at +1 within 0.6, but none of 13 deeper forms. With electrons kept at the defect, 39 levels moved by 0.05 eV (root mean square; 4% of that gap), and 81 formation energies by 0.06, but 20 others, in which more than five atoms move over 0.5 Å, by 0.18 (15%). Those tests were made before the hydroxyl was searched at −1. With about twice the starts its energy stayed within 0.05 eV at 17 of 24 sites, fell at six, by up to 0.3 eV (about 25% of r²SCAN's gap), and rose at one, by 0.4. A site then also starts from the whole cell's other minima, which lowered about one in eight, by a median of 0.3 eV and up to 1.2. Others may be missed by as much. In cells eight times as large, 20 forms with two electrons trapped beside one H were relaxed again too. Five of the nine whose filled level lay over r²SCAN's conduction edge or within 0.3 eV of it gave them to the band, but none of 11 deeper ones. With their electrons kept, their levels moved by 0.05 eV (root mean square; 3% of r²SCAN's gap). With the hydroxyl, 13 r²SCAN levels differed in VASP by 0.02 eV (2% of the gap), and 11 lay on average 0.57 eV over the RPA's, HSE06's 0.36 over, DD-PBE0's 0.04 under and HISS's 0.06 over (19, 12, 1 and 2% of G₀W₀'s gap). The correction for images puts its whole charge at the H, which by a model of two point charges lowers its level by about 0.02 eV.", "lab_check": "Nothing that this method gives for defects in this film has been checked against measurements. Against six measured amorphous oxides with Sn or Mg, HSE06's gaps were on average 31% too narrow, and HISS's and DD-PBE0's 12 and 15% off (root mean squares). What follows is of the same method in oxides of In, Ga and Zn alone. We found no measured thermodynamic level or formation energy of this defect in an amorphous film, so those and their trends with composition are unchecked. r²SCAN and HSE06 make H a shallow donor in crystalline ZnO, In₂O₃ and β-Ga₂O₃, as H or muonium is observed to be, while DD-PBE0 and HISS put its (+1/−1) level 0.3 eV under β-Ga₂O₃'s conduction edge. In dense amorphous InGaZnO₄ each method makes the lowest H⁺ stabler than the lowest H⁻ up to the conduction edge, in all eight cells, and in HSE06 no neutral atom was stable at any of 58 sites, as measured carriers and muons imply. A hydroxyl beside two trapped electrons, which was searched after that check, is stabler than the cell's lowest H⁺ at the edge in one of them in DD-PBE0 and HISS, and in none in r²SCAN or HSE06. With no bar set, H⁻'s filled level there (at the 50 or so sites where it stood out from the valence band) was on average 27% shallower in HSE06 than a measured state that grows with H but may be OH's, and 3 to 6% deeper in HISS and DD-PBE0. Five of hydrogen's harmonic wavenumbers in crystalline ZnO and In₂O₃ were 5.3% from measured ones in r²SCAN (root mean square, with the stretches' anharmonicity taken out), which just misses our bar of 5%. HSE06's gap of amorphous InGaZnO₄ is 21% under measured ones, and DD-PBE0's and HISS's are 8 to 9% over.", "cell": {"atoms": "In54 Sn6 O93", "side_Å": 12.61, "film's_density_g/cm³": 6.94}, "site": "cell 4, site 101, an O that was chosen at random, apart from its cell's others", "cell's_gap_eV": {"r²SCAN": 1.04, "HSE06": 1.98, "DD-PBE0": 2.59, "HISS": 2.89, "HSE06, relaxed": 2.07}, "calculated_static_permittivity_in_the_correction": 17.5, "charges": [{"charge": "+1", "starting_structures": "56, of which 14 went to another place or bonding", "hydrogen_is": "a hydroxyl", "hydrogen": [{"nearest_O_Å": 0.997, "next_O_Å": 1.63, "between_those_O_Å": 2.6, "nearest_O's_metals": "In at 2.27 Å (6 O), In at 2.28 Å (6 O), In at 2.29 Å (6 O)", "Bader_charge_e": 0.6}], "from_the_chosen_site_Å": 2.87, "film's_change": {"furthest_move": "O by 1.11 Å", "move_over_0.5_Å": "6 O and 2 In", "bonds_broken": "5 In–O", "bonds_made": "6 In–O and 1 Sn–O"}, "atoms_within_3.5_Å_xyz": "H 0.00 0.00 0.00; O 0.13 0.99 0.05; O -0.32 -1.55 0.40; In 1.95 -1.44 0.71; In 0.04 1.15 2.33; In -1.92 1.90 -0.30; In -1.87 -1.74 -1.07; O 1.73 -0.08 2.28; In 1.49 2.33 -1.20; O 2.40 -1.21 -1.43; O -2.99 0.01 -0.64; O 0.82 1.18 -2.85; In 1.04 -0.87 -2.91; O -1.63 2.27 1.75; In -1.58 -2.11 2.07; O -1.20 -1.06 -2.98; O -1.21 -0.38 3.17", "H's_wavenumbers_cm⁻¹": [3043, 1118, 942], "formation_energy_eV": {"r²SCAN": -1.22, "HSE06": -1.1, "DD-PBE0": -0.83, "HISS": -0.69, "HSE06, relaxed": -0.99}, "of_which_the_images'_correction_in_r²SCAN_eV": 0.1, "a_lower_form_one_hop_away": {"hop": "the proton moves to another O", "barrier_in_r²SCAN_eV": 0.51, "formation_energy_eV": {"r²SCAN": -1.34, "HSE06": -1.18, "DD-PBE0": -0.91, "HISS": -0.74, "HSE06, relaxed": -1.1}}}, {"charge": "0", "searched_without": "any start from the hydroxyl beside trapped electrons, which with one electron may be a form too, and the lowest", "starting_structures": "2, of which 1 trapped their charge elsewhere in the film and 1 gave electrons to the conduction band", "no_form": "r²SCAN found none here, and the hybrids weren't tried."}, {"charge": "−1", "searched_as": "H⁻ on metal", "starting_structures": "45, of which 5 went to another place or bonding and 16 gave electrons to the conduction band", "hydrogen_is": "H on metal", "hydrogen": [{"nearest_O_Å": 2.687, "its_metals": "In at 1.89 Å (5 O), In at 2.08 Å (4 O)", "Bader_charge_e": -0.47}], "from_the_chosen_site_Å": 2.96, "film's_change": {"furthest_move": "O by 2.44 Å", "move_over_0.5_Å": "3 O and 1 In", "bonds_broken": "3 In–O", "bonds_made": "4 In–O"}, "atoms_within_3.5_Å_xyz": "H 0.00 0.00 0.00; In 0.62 -1.37 1.15; In 0.34 0.77 -1.90; O 0.66 -1.24 -2.29; O -2.32 0.66 1.33; O -0.88 2.37 -1.09; In -0.97 2.48 1.10; O 2.48 -1.54 0.20; O 1.13 2.37 1.37; O -1.96 -0.53 -2.23; O 0.89 0.02 2.90; In -3.04 -0.34 -0.43; O 2.48 1.18 -1.46; O 0.06 -3.12 -0.20; O -1.06 -1.96 2.23; In -1.01 -2.52 -2.09; In -1.37 -0.07 3.19", "H's_wavenumbers_cm⁻¹": [1313, 832, 598], "highest_filled_Kohn–Sham_level_with_over_8%_on_H,_where_near_or_over_the_valence_edge_eV": {"r²SCAN": -1.0, "HSE06": -1.75, "DD-PBE0": -2.36, "HISS": -2.67}, "formation_energy_eV": {"r²SCAN": 1.31, "HSE06": 1.26, "DD-PBE0": 0.98, "HISS": 0.83}, "of_which_the_images'_correction_in_r²SCAN_eV": 0.06, "to_add_for_a_free_energy_eV": {"for its H, against 0.05 bar of H₂": {"100 °C": 0.28}}}, {"charge": "−1", "searched_as": "a hydroxyl beside two trapped electrons", "starting_structures": "102, of which 78 gave electrons to the conduction band, 10 went to another place or bonding and 4 trapped their charge elsewhere in the film. The structure given was relaxed from a minimum of another search in this cell", "hydrogen_is": "a hydroxyl", "hydrogen": [{"nearest_O_Å": 1.006, "next_O_Å": 1.61, "between_those_O_Å": 2.56, "nearest_O's_metals": "In at 2.20 Å (5 O), In at 2.25 Å (6 O), In at 2.40 Å (6 O)", "Bader_charge_e": 0.61}], "trapped_electrons": {"of_the_highest_filled_level": "Sn with 3 O has 27% (and gains 0.98 e)"}, "from_the_chosen_site_Å": 3.27, "film's_change": {"furthest_move": "O by 1.60 Å", "move_over_0.5_Å": "18 O, 5 In and 1 Sn", "bonds_broken": "11 In–O and 4 Sn–O", "bonds_made": "12 In–O and 1 Sn–O"}, "atoms_within_3.5_Å_xyz": "H 0.00 0.00 0.00; O -0.98 -0.17 0.15; O 1.38 0.82 0.12; In -1.54 1.91 -0.30; In 0.77 1.28 2.22; O 0.92 -2.27 1.08; In -1.84 -1.43 -1.50; In -0.97 -1.91 1.80; In 2.56 -1.03 0.55; O 0.06 -2.32 -1.72; O -0.88 2.44 1.64; O 0.61 0.86 -2.89; O -0.57 -0.24 3.05; O -2.21 0.88 -2.06; In 1.38 -1.01 -2.71; In 2.05 2.44 -1.03; O -0.06 3.30 -0.95; O 2.52 0.10 2.39", "H's_wavenumbers_cm⁻¹": [2924, 1099, 1032], "trapped_electrons'_Kohn–Sham_level_eV": {"r²SCAN": 0.16, "HSE06": -0.29, "DD-PBE0": -0.87, "HISS": -0.74}, "formation_energy_eV": {"r²SCAN": 1.18, "HSE06": 1.15, "DD-PBE0": 0.85, "HISS": 1.11}, "of_which_the_images'_correction_in_r²SCAN_eV": 0.07, "relaxed_at_+1,_in_r²SCAN_at_the_lower_cutoff": {"over_the_form_given_at_+1_eV": 0.71, "film's_furthest_atom_from_its_first_place_Å": 1.61}}], "level_(+1/−1)_from_the_conduction_edge_eV": {"r²SCAN": 1.2, "HSE06": 1.12, "DD-PBE0": 0.84, "HISS": 0.76}, "that_level_with_each_form_at_−1_eV": {"searched as H⁻ on metal": {"r²SCAN": 1.27, "HSE06": 1.18, "DD-PBE0": 0.9, "HISS": 0.76}, "searched as a hydroxyl beside two trapped electrons": {"r²SCAN": 1.2, "HSE06": 1.12, "DD-PBE0": 0.84, "HISS": 0.9}}, "that_level_with_the_lower_forms_one_hop_away_eV": {"r²SCAN": 1.26, "HSE06": 1.16, "DD-PBE0": 0.88, "HISS": 0.78}, "stable_charge_at_the_conduction_edge,_before_any_hop": {"r²SCAN": "+1", "HSE06": "+1", "DD-PBE0": "+1", "HISS": "+1"}, "those_methods_agree_on_it": true, "notes": ["At charge +1, the film doesn't go back once the defect is undone, but in r²SCAN stays 0.05 eV over where it began.", "In the first form at −1, relaxing in HSE06 led to another structure, with a move of 0.6 Å, so that has no value.", "In the first form at −1, the film doesn't go back once the defect is undone, but in r²SCAN stays 0.43 eV over where it began.", "In the second form at −1, in r²SCAN and HSE06, the highest filled level lies over the conduction edge or within 0.3 eV of it, so in a larger cell the band may take its electrons.", "In the second form at −1, relaxing in HSE06 led to another structure, with a move of 0.7 Å, so that has no value.", "In the second form at −1, the film doesn't go back once the defect is undone, but in r²SCAN stays 0.12 eV over where it began."], "note_on_the_runs": "A run of rough relaxations has up to four, with the time of all and the steps of the longest.", "run_times": ["rough r²SCAN relaxations of a search, in our DFT code, 62 runs (153 to 154 atoms): 58 to 1,619 s each on 4 vCPUs (AMD EPYC, AMD EPYC 9755, Intel Xeon).", "relaxations with a learned potential, and not DFT, 2 runs (154 atoms): 7 to 8 s each on one shared H100.", "r²SCAN relaxation and single point, in our DFT code, 7 runs (153 to 154 atoms): 145 to 647 s each on 8 vCPUs (AMD EPYC, AMD EPYC 9755, Intel Xeon).", "single points in HSE06, DD-PBE0, HISS, with the search for lower states, in our DFT code, 4 runs (153 to 154 atoms): 34 to 47 s each on one H100.", "HSE06 relaxation and single point, in our DFT code, 4 runs (153 to 154 atoms): 22 to 31 s each on one H100.", "r²SCAN force constants by finite differences, in our DFT code, 3 runs (154 atoms): 356 to 575 s each on 8 vCPUs (AMD EPYC 9755, Intel Xeon).", "the molecule H₂ in each method, in our DFT code (2 atoms): 97 s on 8 vCPUs (AMD EPYC).", "single points in r²SCAN, HSE06, DD-PBE0, HISS, with the search for lower states, in our DFT code (153 atoms): 103 s on one H100.", "single points in HSE06, with the search for lower states, in our DFT code (153 atoms): 47 s on one H100."]}